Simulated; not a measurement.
{"formula": "Nb6Co16Si7", "space_group": "Fm-3m", "property": "surface energy and work function", "of": {"face": "(1 1 1)", "terminations": ["3 Co, with Co at 0.68 Å beneath it as cut", "3 Nb, with 3 Co at 0.22 Å beneath it as cut"]}, "method": {"name": "r²SCAN on a slab", "program": "dft", "known_error": "In our r²SCAN tests on four faces of Fe and Ni, work functions were 0.25 to 1.0 eV too low, and Fe's mean surface energy matched measurement; other magnets' are untested."}, "notes": ["The slab was started in the crystal's magnetic order, and no other was tried at the face.", "The surface stress is rough: in our test on one face of a metal, it went from 0.8 to 1.9 N/m with the mesh and the thickness.", "The moments are sizes, for each element's outermost atoms, however deep those lie. Each is within a sphere whose radius is about 0.4 of its atom's shortest bond, so a change in that bond at the face changes the value by that alone.", "The cut breaks 22.2 Co–Co (2.49 to 2.65 Å), 22.2 Nb–Co (2.72 to 2.73 Å), 13.0 Co–Si (2.28 to 2.46 Å) and 11.1 Nb–Si (2.84 Å) bonds per nm², for the two new faces together.", "The slab's two sides differ, so its energy and stress are their means, and any pair of numbers is in the order of the terminations.", "The slab is bare and stoichiometric. A learned potential (PET-OMat) chose its cut and starting positions, from which r²SCAN relaxed it, with its middle held. A reconstruction may have been missed, and no other thickness was tried.", "The remaining notes are on the crystal's structure and ground state.", "r²SCAN can give a metal moments that are too large, or that the real one lacks, and can choose the wrong order."], "values": {"mean_surface_energy_J_per_m2": 2.8, "work_function_eV": [4.26, 4.53], "mean_tensile_surface_stress_averaged_over_directions_N_per_m": 1.2, "outer_atoms_move_out_from_slab_middle_A": [{"Co": -0.17}, {"Nb": -0.26}], "moment_within_spheres_of_topmost_atoms_μB": [{"Co": 1.69}, {"Co": 1.42}], "their_moment_within_spheres_in_the_crystal_μB": [{"Co": 0.94}, {"Co": 1.23}]}, "structure": {"cell": {"a": 11.165}, "sites": [["Nb", "24e", 0.2952, 0, 0], ["Co", "32f", 0.1185, 0.1185, 0.1185], ["Co", "32f", 0.3289, 0.3289, 0.3289], ["Si", "4a", 0, 0, 0], ["Si", "24d", 0, 0.25, 0.25]], "relaxed_in": "r²SCAN", "starting_structure": "a calculated one from the Materials Project", "slab": {"atoms": 58, "thickness_A": 12.9, "surface_cell": {"a": 7.89, "b": 7.89, "gamma": 120.0}}}, "ground_state": {"method": "r²SCAN", "program": "dft", "energy_above_hull_meV_per_atom": 0, "magnetic_order": "antiferromagnetic"}, "notes_on_the_results": {"notes": ["Another cut of this face gives 2.68 J/m², as the mean of its two sides."]}, "run_times": {"this_property": ["The learned potential PET-OMat, first guess at the structure, which DFT may not use (29 atoms): 9 s on 4 vCPUs (AMD EPYC).", "The learned potential PET-OMat, screening and relaxations of candidate slabs, 3 runs (at most 96 atoms): from 43 s (1 face) to 1.8 min (3 faces) on 16 vCPUs, summing to 4.0 min.", "r²SCAN relaxation in a fixed cell, 6 runs (spin-polarised, cell with vacuum): from 3.2 min (58 atoms, 25 k-points, 6 steps) to 19 min (87 atoms, 20 k-points, 8 steps) on 16 vCPUs (AMD EPYC), summing to 39 min.", "r²SCAN single point, 9 runs (spin-polarised): from 2.1 min (58 atoms, 49 k-points, cell with vacuum) to 6.3 min (87 atoms, 35 k-points, cell with vacuum) on 16 vCPUs (AMD EPYC), summing to 35 min.", "Together these used 21 vCPU-hours.", "These runs were for 6 cuts of its faces together."]}}